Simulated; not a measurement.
{"formula": "Ce3AlC", "space_group": "Pm-3m", "property": "surface energy and work function", "of": {"face": "(1 1 1)", "termination": "half a plane of C, with Ce3Al at 1.44 Å beneath it as cut"}, "method": {"name": "r²SCAN on a slab", "program": "dft", "known_error": "In our r²SCAN tests on four faces of Fe and Ni, work functions were 0.25 to 1.0 eV too low, and Fe's mean surface energy matched measurement; other magnets' are untested."}, "notes": ["The slab was started in the crystal's magnetic order, and no other was tried at the face.", "Its f electrons can settle in other orbitals than the crystal's, which isn't checked directly. In our tests that moved a metal's surface energy by about 0.1 J/m², and made an oxide's far too high.", "The surface stress is rough: in our test on one face of a metal, it went from 0.8 to 1.9 N/m with the mesh and the thickness.", "The moments are sizes, for each element's outermost atoms, however deep those lie. Each is within a sphere whose radius is about 0.4 of its atom's shortest bond, so a change in that bond at the face changes the value by that alone.", "The cut leaves half of one plane on each side, and a face that ends in a whole plane can have very different values.", "The cut breaks 13.9 Ce–Al (3.53 Å), 13.9 Ce–Ce (3.53 Å) and 7.0 Ce–C (2.49 Å) bonds per nm², for the two new faces together.", "The slab is bare and stoichiometric. A learned potential (PET-OMat) chose its cut and starting positions, from which r²SCAN relaxed it. A reconstruction may have been missed, and no other thickness was tried.", "The remaining notes are on the crystal's structure and ground state.", "r²SCAN leaves the 4f electron of trivalent Ce at the Fermi level, which can make an insulator a metal. A partly filled 4f shell has several states in r²SCAN, and a calculation can end in one that is up to 0.1 eV per atom above the lowest.", "r²SCAN can give a metal moments that are too large, or that the real one lacks, and can choose the wrong order."], "caution": "Some of these results are doubtful; see the notes after them.", "structure": {"cell": {"a": 4.986}, "sites": [["Ce", "3c", 0, 0.5, 0.5], ["Al", "1a", 0, 0, 0], ["C", "1b", 0.5, 0.5, 0.5]], "relaxed_in": "r²SCAN", "starting_structure": "a calculated one from the Materials Project", "slab": {"atoms": 40, "thickness_A": 11.5, "surface_cell": {"a": 7.05, "b": 12.21, "gamma": 90.0}}}, "values": {"surface_energy_J_per_m2": 1.17, "work_function_eV": 3.24, "tensile_surface_stress_averaged_over_directions_N_per_m": 0.7, "outer_atoms_move_out_from_slab_middle_A": {"C": -0.6}, "moment_within_spheres_of_topmost_atoms_μB": {"Ce": {"least": 0.59, "greatest": 0.99}}, "their_moment_within_spheres_in_the_crystal_μB": {"Ce": 0.68}}, "ground_state": {"method": "r²SCAN", "program": "dft", "energy_above_hull_meV_per_atom": 0, "magnetic_order": "ferromagnetic"}, "notes_on_the_results": {"notes": ["Those differ slightly, which adds to the error of any difference between the runs, and can by itself fail a check.", "Another cut of this face gives 1.19 J/m², as the mean of its two sides."]}, "run_times": {"this_property": ["The learned potential PET-OMat, first guess at the structure, which DFT may not use (5 atoms): 11 s on 4 vCPUs (AMD EPYC).", "The learned potential PET-OMat, screening and relaxations of candidate slabs, 3 runs (at most 96 atoms): from 43 s (1 face) to 2.5 min (7 faces) on 16 vCPUs (AMD EPYC), summing to 4.0 min.", "r²SCAN relaxation in a fixed cell, 3 runs (15 atoms, spin-polarised, cell with vacuum): from 6.6 min (64 k-points, 5 steps) to 52 min (48 k-points, 7 steps) on 16 vCPUs (AMD EPYC), summing to 79 min.", "r²SCAN single point, 3 runs (15 atoms, spin-polarised, cell with vacuum): from 3.9 min (121 k-points) to 41 min (88 k-points) on 16 vCPUs, summing to 81 min.", "r²SCAN single point, 3 runs (5 atoms, spin-polarised): from 37 s (1,573 k-points) to 1.7 min (1,472 k-points) on 4 vCPUs (AMD EPYC), summing to 3.8 min.", "r²SCAN single point, 3 runs (spin-polarised): from 70 s (20 atoms, 64 k-points, cell with vacuum) to 4.9 min (40 atoms, 40 k-points, cell with vacuum) on 16 vCPUs (AMD EPYC), summing to 7.7 min.", "r²SCAN relaxation in a fixed cell, with its SCF unconverged, 2 runs (15 atoms, 48 k-points, spin-polarised, cell with vacuum): 7.6 to 8.7 min each on 16 vCPUs (AMD EPYC).", "r²SCAN single point, with its SCF unconverged (15 atoms, 88 k-points, spin-polarised, cell with vacuum): 20 min on 16 vCPUs (AMD EPYC).", "r²SCAN relaxation in a fixed cell, 2 runs (spin-polarised, cell with vacuum): 71 s (20 atoms, 36 k-points, 5 steps) and 6.1 min (40 atoms, 18 k-points, 10 steps) on 16 vCPUs (AMD EPYC).", "Together these used 58 vCPU-hours.", "These runs were for 5 cuts of its faces together."]}}